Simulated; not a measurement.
{"formula": "Cu3Au13", "space_group": "Amm2", "property": "Mössbauer parameters", "of": {"nucleus": "197Au"}, "method": {"name": "r²SCAN", "program": "dft", "known_error": "Those of linear gold(I) were 11 to 38% too small, and those of square-planar gold(III) up to 1.9 mm/s off, most of all where the measured one is near zero."}, "notes": ["Spin–orbit coupling is left out, which can move the gradients at and beside Au. In our tests it moved some heavy elements' by next to nothing, and Bi's in Bi₂Se₃ by over half.", "Where the asymmetry is near 1, the signs and Vzz's axis say little."], "caution": "Some of these results are doubtful; see the notes after them.", "structure": {"cell": {"a": 7.916, "b": 8.095, "c": 8.251}, "sites": [["Cu", "2a", 0, 0, 0], ["Cu", "4c", 0.2529, 0, 0.2483], ["Au", "2a", 0, 0, 0.4948], ["Au", "2b", 0.5, 0, 0.0063], ["Au", "2b", 0.5, 0, 0.4956], ["Au", "4c", 0.2396, 0, 0.7527], ["Au", "4d", 0, 0.2285, 0.2438], ["Au", "4e", 0.5, 0.2441, 0.2508], ["Au", "8f", 0.2446, 0.2433, 0.9997]], "relaxed_in": "r²SCAN", "starting_structure": "a calculated one from the Alexandria database"}, "values": {"sites": {"Au1": {"isomer_shift_mm_per_s": null, "quadrupole_splitting_mm_per_s": 0.38, "Vzz_1e21_V_per_m2": 3.15, "asymmetry": 0.98}, "Au2": {"isomer_shift_mm_per_s": null, "quadrupole_splitting_mm_per_s": 0.37, "Vzz_1e21_V_per_m2": 3.27, "asymmetry": 0.7, "Vzz_axis": "along c"}, "Au3": {"isomer_shift_mm_per_s": null, "quadrupole_splitting_mm_per_s": 0.45, "Vzz_1e21_V_per_m2": 3.75, "asymmetry": 0.95, "Vzz_axis": "along a"}, "Au4": {"isomer_shift_mm_per_s": null, "quadrupole_splitting_mm_per_s": 0.57, "Vzz_1e21_V_per_m2": 5.38, "asymmetry": 0.02, "Vzz_axis": "at 29° to its shortest bond (to Cu)"}, "Au5": {"isomer_shift_mm_per_s": null, "quadrupole_splitting_mm_per_s": 0.6, "Vzz_1e21_V_per_m2": 5.21, "asymmetry": 0.77, "Vzz_axis": "at 52° to its shortest bond (to Cu)"}, "Au6": {"isomer_shift_mm_per_s": null, "quadrupole_splitting_mm_per_s": -0.32, "Vzz_1e21_V_per_m2": -3.01, "asymmetry": 0.23, "Vzz_axis": "at 85° to its shortest bond (to Cu)"}, "Au7": {"isomer_shift_mm_per_s": null, "quadrupole_splitting_mm_per_s": -0.54, "Vzz_1e21_V_per_m2": -4.51, "asymmetry": 0.94, "Vzz_axis": "at 81° to its shortest bond (to Cu)"}}}, "ground_state": {"method": "r²SCAN", "program": "dft", "energy_above_hull_meV_per_atom": 19, "magnetic_order": "none"}, "notes_on_the_results": {"notes": ["The parameters are for atoms at rest. Velocities are for the γ ray of 77.3 keV. The splitting has the sign of eQVzz, for the ground level's tabulated quadrupole moment Q of +547 mb (Stone, IAEA, INDC(NDS)-0833, 2021). A site's number counts its element's sites in the structure's order.", "At Au1 the isomer shift comes out as −0.32 mm/s.", "At Au1, a coarser mesh of k-points changes the quadrupole splitting by 0.02 mm/s.", "At Au1 the asymmetry is so near 1 that the quadrupole splitting and Vzz have no sign.", "At Au2 the isomer shift comes out as −0.33 mm/s.", "At Au2, a coarser mesh of k-points changes the quadrupole splitting by 0.05 mm/s.", "At Au3 the isomer shift comes out as −0.15 mm/s.", "At Au3, a coarser mesh of k-points changes the quadrupole splitting by 0.03 mm/s.", "At Au4 the isomer shift comes out as −0.42 mm/s.", "At Au5 the isomer shift comes out as +0.25 mm/s.", "At Au6 the isomer shift comes out as −0.29 mm/s.", "At Au6, a coarser mesh of k-points changes the quadrupole splitting by 0.04 mm/s.", "At Au7 the isomer shift comes out as −0.07 mm/s.", "By Löwdin's projections in the DFT code, Au4's d orbitals hold 9.78 electrons, and dxy + dx²−y² − (dxz + dyz)/2 − dz² is −0.01, with z along the axis of Vzz; Au5's d orbitals hold 9.76 electrons, and dxy + dx²−y² − (dxz + dyz)/2 − dz² is −0.01, with z along the axis of Vzz; Au7's d orbitals hold 9.76 electrons, and dxy + dx²−y² − (dxz + dyz)/2 − dz² is +0.01, with z along the axis of Vzz. These counts move charge from anions to cations, so they compare only between sites with like neighbours, and to about 0.03 electron. A positive imbalance makes Vzz more positive, but uneven p orbitals, which aren't counted, often outweigh it.", "The isomer shift is against a source in Pt, from the density at the nucleus by a straight line that is fitted to the measured shifts of 12 sites. It misses those by nearly a fifth of their range, so the shift isn't given as a value."]}, "run_times": {"this_property": ["r²SCAN single point with electric field gradients (16 atoms, 720 k-points): 10 min on 4 vCPUs (Intel Xeon).", "r²SCAN single point with electric field gradients on a coarser k-mesh as a check (16 atoms, 360 k-points): 66 s on 4 vCPUs (Intel Xeon).", "r²SCAN single point (16 atoms, 360 k-points): 30 s on 16 vCPUs (AMD EPYC).", "Together these used 54 vCPU-minutes."]}}